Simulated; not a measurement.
{"formula": "Eu2AgGa7", "space_group": "P-4m2", "property": "plasma frequency and Fermi velocity", "method": {"name": "r²SCAN", "program": "The DFT code and BoltzTraP2 26.3.1", "known_error": "In our tests on 28 metals, its plasma frequencies missed the measured ones by 13% in the median and were mostly too high, most of all in the magnets Fe and FeSn, at 1.7 and 2.6 times the measured."}, "notes": ["BoltzTraP2 interpolated the bands from 3142 irreducible k-points. The sums over the Fermi surface are at 300 K, without spin–orbit coupling. The plasma frequency is Drude's, unscreened. All electrons are taken to have one mean free path λ, which isn't calculated. Correlations that make electrons heavier are left out.", "These are the figures of the magnetic order that is given, and can change much with that order.", "The remaining notes are on the crystal's structure and ground state.", "r²SCAN puts Eu's filled 4f levels too high, which narrows the gap of a compound of divalent Eu or closes it, and its volume can be 5% too small.", "r²SCAN can choose the wrong magnetic order in a metal."], "caution": "The crystal's structure or ground state is in some doubt; see the notes after the results.", "values": {"plasma_frequency_eV": 3.54, "rms_fermi_velocity_1e5_m_per_s": 5.3, "resistivity_times_mean_free_path_1e-16_ohm_m2": 22.0, "lowest_plasma_frequency_eV": 2.46, "highest_plasma_frequency_eV": 3.97, "resistivity_times_mean_free_path_along_best_axis_1e-16_ohm_m2": 18.1, "resistivity_times_mean_free_path_along_worst_axis_1e-16_ohm_m2": 38.8}, "structure": {"cell": {"a": 4.329, "c": 10.766}, "sites": [["Eu", "2g", 0, 0.5, 0.2541], ["Ag", "1a", 0, 0, 0], ["Ga", "1b", 0.5, 0.5, 0], ["Ga", "1c", 0.5, 0.5, 0.5], ["Ga", "1d", 0, 0, 0.5], ["Ga", "2g", 0, 0.5, 0.6344], ["Ga", "2g", 0, 0.5, 0.8646]], "relaxed_in": "r²SCAN", "starting_structure": "a calculated one from the Materials Project"}, "ground_state": {"method": "r²SCAN", "program": "dft", "energy_above_hull_meV_per_atom": 0, "magnetic_order": "antiferromagnetic", "kind_of_order_is_decided_in_this_method": false}, "notes_on_the_results": {"notes": ["The plasma frequency is 3.97 eV in the ab plane and 2.46 along c, with a root mean square of 3.54. On their own k-mesh, these sums have 0.35 states per eV and atom at the Fermi level.", "The resistivity times λ is 18.1 × 10⁻¹⁶ Ω m² in the ab plane and 38.8 along c, with a harmonic mean of 22.0.", "The remaining notes are on the crystal's structure and ground state.", "The magnetic order is undecided, since the lowest states are too close to rank with confidence."]}, "run_times": {"this_property": ["r²SCAN single point with band energies, 13 runs (10 atoms, 432 k-points, spin-polarised): from 26 s (bands at 82 k-points) to 2.9 min (bands at 180 k-points) on 16 vCPUs (Intel Xeon), summing to 22 min.", "BoltzTraP2, band interpolation and Boltzmann transport, 5 runs (10 atoms, 20 bands): from 10 s (82 irreducible k-points) to 1.7 min (3,142 irreducible k-points) on 4 vCPUs (AMD EPYC), summing to 2.7 min.", "Together these used 6.2 vCPU-hours."]}}